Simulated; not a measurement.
{"formula": "ZrTiO4", "space_group": "I4_1/a", "property": "band gap", "method": {"name": "HSE06, without phonons or spin–orbit coupling, but for the values that name the coupling", "program": "dft"}, "notes": ["HSE06's band edges were sought on its k-mesh, at points where the ground state's bands lie at or near their edges, and where its own levels pointed to a narrower gap. So a place that symmetry doesn't fix is usually taken from those bands, and is only rough.", "Coordinates of k are in the reciprocal axes of the conventional cell."], "values": {"band_gap_eV": 4.88, "gap_type": "indirect", "valence_top_at": "zone-boundary point k = (0, 0, 1)", "conduction_bottom_at": "near k = (0.45, 0.53, 0)", "least_direct_gap_eV": 5.02, "least_direct_gap_at": "near k = (0, 0, 0.89)", "band_gap_with_spin_orbit_eV": 4.88}, "measured": ["Measured on ZrTiO4 (alloy, Pbcn): band gap 3.65 eV (diffuse reflectance at room temperature)."], "structure": {"origin_choice": 2, "cell": {"a": 4.961, "c": 10.485}, "sites": [["Zr", "4a", 0, 0.25, 0.125], ["Ti", "4b", 0, 0.25, 0.625], ["O", "16f", 0.1858, 0.0157, 0.2888]], "relaxed_in": "r²SCAN", "starting_structure": "a calculated one from the Alexandria database"}, "ground_state": {"method": "r²SCAN", "program": "dft", "energy_above_hull_meV_per_atom": 13, "band_gap_eV": 3.65, "magnetic_order": "none"}, "notes_on_the_results": {"notes": ["Spin–orbit coupling doesn't change the gap in r²SCAN on this structure, and so is taken not to change HSE06's.", "The remaining notes are on the crystal's structure and ground state.", "Another structure of this formula, one from Alexandria in space group P2/c, lies 8 meV per atom below the crystal."], "on_the_method": {"known_error": "In our tests on 35 oxides of early transition metals to which it gave over 4 eV, HSE06's gap was always wider than the measured one, mostly an edge of absorption, by 1.0 eV on average."}}, "run_times": {"this_property": ["HSE06 single point with band energies (12 atoms, 4×4×4 k-mesh, bands at 4 k-points): 14 s on 16 vCPUs (AMD EPYC).", "r²SCAN+SOC single point with band energies (12 atoms, 75 k-points, with a search for the band edges over many further k-points): 9 s on 16 vCPUs (AMD EPYC).", "Together these used 6.1 vCPU-minutes.", "Of these, the runs added for a study of the band edges with spin–orbit coupling (methods run: r²SCAN+SOC) used 2.4 vCPU-minutes.", "A calculation may also rest on runs that weren't added for it."]}}